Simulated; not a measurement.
{"formula": "Na3Ca2NpSe6", "space_group": "C2/m", "property": "band gap", "method": {"name": "HSE06, without phonons or spin–orbit coupling", "program": "dft", "known_error": "We have no test on such magnets, and in our tests on four magnetic dioxides of actinides HSE06 missed the measured gap by 0.3 eV on average."}, "notes": ["Whether the gap is direct is judged in the zone of the magnetic cell, which is twice as large as the crystal's primitive cell and folds its bands.", "Spin–orbit coupling, which is left out, splits a partly filled f shell, and may change this gap markedly.", "The remaining notes are on the crystal's structure and ground state.", "A partly filled 5f shell has several states in r²SCAN, and a calculation can end in one that is up to 0.1 eV per atom above the lowest, with another gap and another ranking of the magnetic orders.", "The ground state's moments on neptunium are the spins alone, without the orbital moments that spin–orbit coupling brings. The real moments on neptunium, and their order, may be quite different, or they may vanish.", "r²SCAN puts the filled 5f levels of neptunium too high and the empty ones too low, so the real gap may be much wider than r²SCAN's.", "r²SCAN+rVV10 can choose the wrong magnetic order, or give one to a crystal that really has none."], "values": {"band_gap_eV": 1.13, "gap_type": "indirect", "least_direct_gap_eV": 1.27, "band_gap_with_spin_orbit_eV": null}, "structure": {"cell": {"a": 7.169, "b": 12.436, "c": 7.262, "beta": 109.25}, "sites": [["Na", "2a", 0, 0, 0], ["Na", "4g", 0, 0.3298, 0], ["Ca", "4h", 0, 0.1671, 0.5], ["Np", "2d", 0, 0.5, 0.5], ["Se", "4i", 0.264, 0, 0.7319], ["Se", "8j", 0.2365, 0.3422, 0.7353]], "relaxed_in": "r²SCAN+rVV10", "starting_structure": "a calculated one from the Alexandria database"}, "ground_state": {"method": "r²SCAN+rVV10", "program": "dft", "energy_above_hull_meV_per_atom": 22, "band_gap_eV": 0.67, "band_gap_with_spin_orbit_eV": 0.71, "magnetic_order": "antiferromagnetic"}, "notes_on_the_results": {"notes": ["HSE06 with spin–orbit coupling isn't set up here for magnets. The change that the coupling makes in r²SCAN+rVV10 would leave a gap of 1.17 eV, but what it does to this partly filled shell there needn't hold in HSE06."]}, "run_times": {"this_property": ["HSE06 single point with band energies, 2 runs (24 atoms, 12 k-points, bands at 9 k-points, spin-polarised): 12 to 31 min each on 32 vCPUs.", "PBEsol+U single point, 2 runs (24 atoms, 4 k-points, spin-polarised): 28 to 57 s each on 4 vCPUs (Intel Xeon).", "PBEsol+U search for the lowest filling of the orbitals (24 atoms, 4 k-points, spin-polarised, light settings): 2.9 min on 4 vCPUs (AMD EPYC).", "Together these used 24 vCPU-hours."]}}